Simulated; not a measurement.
{"formula": "CaSiO3", "space_group": "P-1", "property": "point defect", "of": {"defect": "interstitial Ca"}, "method": {"name": "r²SCAN supercell at one k-point, searched from several starting structures in PBEsol, relaxed in VASP, given its energies by single points in our DFT code, corrected for its size, and set against HSE06's band edges, with VASP's changes of energy in a larger supercell of 180 atoms", "program": "VASP 6.6.1 for the supercells' structures, with our DFT code for their energies, our DFT code for the band edges and the permittivity, and pydefect 0.10.1 for the correction", "known_error": "This sort of defect wasn't checked systematically, but donors' levels deeper than 0.1 eV were 0.4 eV from measured ones on average, and anion vacancies' 0.6 eV; formation energies were 0.5 eV off for Schottky and Frenkel pairs, nearly all in halides, and a like calculation of neutral oxygen vacancies was 0.8 eV off; those tests had no larger supercell. All those tests but the oxygen vacancies' had VASP's energies for the supercells, and not our DFT code's. The cells weren't relaxed again in our DFT code, which would usually change the energies only slightly. A capture's relaxation and emission peak are more sensitive to that."}, "notes": ["Charges from +2 to 0 were calculated, in a supercell of 90 atoms whose images lie 10.5 Å apart. There, at one mean-value k-point, away from Γ, VASP relaxed 65 defect structures with PBEsol, and then, with r²SCAN, the best at each charge that the defect held. A relaxation stops, often at its first step in the second functional, once it is predicted to gain under 4 meV more in the first or 8 meV in the second, and that gain is counted. One that runs out of steps may have up to 50 meV left. The size correction (after Kumagai and Oba) uses a static permittivity of 7.9 to 9.8 by axis.", "Only its likeliest places were calculated, so a lower one may have been missed. Only the nearest neighbours are listed, so longer bonds may be left out. HSE06 often makes so wide a gap too narrow, by a few tenths of an eV or, in the widest, by over 2 eV, so levels may lie further from one edge or both than is given, and one just inside the true gap may be missed. The edges' error also passes into the formation energies of charged states, and of those with a shallow or localised carrier.", "The remaining notes are on the crystal's structure and ground state.", "A real form can lie above another if it is made at high pressure or temperature. DFT can also misrank two forms, as r²SCAN puts rutile above anatase, and hcp Co above bcc.", "The gap in r²SCAN is typically 20 to 30% too narrow, by our tests."], "caution": "Some of these results are doubtful; see the notes after them.", "values": {"host_band_gap_eV": 6.59, "stable_charges": [2, 1, 0], "further_charges_may_be_stable": true, "transition_levels": [{"charges": "+2/+1", "above_valence_band_eV": 4.86, "below_conduction_band_eV": 1.73}, {"charges": "+1/0", "above_valence_band_eV": 6.07, "below_conduction_band_eV": 0.53}], "formation_energy_with_fermi_level_at_valence_band_top_eV": {"+2": -4.74, "+1": 0.12, "0": 6.19}, "formation_energy_with_fermi_level_in_mid_gap_eV": 1.85, "growth_for_these_energies": {"favours_the_defect": "most", "chemical_potentials_from_elements_at_0_K_eV": {"Ca": -2.42}, "in_equilibrium_with": ["elemental Si", "solid Ca₃Si₂O₇ from the Materials Project"]}, "opposite_growth": {"chemical_potentials_from_elements_at_0_K_eV": {"Ca": -6.15}, "in_equilibrium_with": ["O₂ gas at 1000 K and 1 bar", "solid SiO₂ from the Materials Project"], "adds_to_formation_energy_eV": 3.73}, "unpaired_electrons": {"+2": 0, "+1": 1, "0": 0}, "capture_of_a_carrier": {"charge_before": 1, "captures": "hole", "zero_phonon_line_eV": 4.86, "relaxation_energy_eV": 1.15, "mean_phonon_energy_meV": 55, "huang_rhys_factor": null, "classical_barrier_to_nonradiative_capture_eV": 2.98, "emission_peak_if_radiative_eV": 3.71, "emission_width_at_300_K_eV": 0.67}}, "structure": {"cell": {"a": 6.654, "b": 6.696, "c": 9.274, "alpha": 69.76, "beta": 83.46, "gamma": 75.98}, "sites": [["Ca", "2i", 0.074, 0.4217, 0.3353], ["Ca", "2i", 0.2378, 0.2553, 0.0006], ["Ca", "2i", 0.4098, 0.768, 0.3525], ["Si", "2i", 0.0432, 0.0218, 0.6986], ["Si", "2i", 0.2704, 0.7737, 0.9844], ["Si", "2i", 0.3929, 0.6609, 0.7063], ["O", "2i", 0.0428, 0.7306, 0.4037], ["O", "2i", 0.1282, 0.6002, 0.0602], ["O", "2i", 0.1367, 0.0044, 0.8627], ["O", "2i", 0.1394, 0.1107, 0.2641], ["O", "2i", 0.2454, 0.9011, 0.6133], ["O", "2i", 0.2677, 0.471, 0.7432], ["O", "2i", 0.3858, 0.8434, 0.0947], ["O", "2i", 0.4124, 0.3836, 0.4058], ["O", "2i", 0.4537, 0.6899, 0.8648]], "relaxed_in": "r²SCAN", "starting_structure": "a measured one from the Crystallography Open Database"}, "ground_state": {"method": "r²SCAN", "program": "our DFT code", "energy_above_hull_meV_per_atom": 14, "magnetic_order": "none"}, "notes_on_the_results": {"notes": ["Aligned by the mean electrostatic potential, HSE06's valence-band top lies 0.81 eV below r²SCAN's, and its conduction-band bottom 0.24 eV above r²SCAN's, whose gap is 5.55 eV with the supercell's settings. Unless it is said below, a deep level stays put while those edges move, so its depth changes by that edge's shift.", "The formation energies and levels are from single points in our DFT code with r²SCAN, at the same k-point, on the structures that VASP relaxed: the perfect cell's and the defect's at charges of +2, +1 and 0. The elements' energies are our DFT code's too, as the chemical potentials are. The structures, the spins, the orbitals that decide which states count, the changes in the larger supercell and the relaxation that follows a capture are VASP's. So are r²SCAN's own gap and band edges above, and the energy by which the perfect crystal traps a carrier, which therefore compares only roughly with the energies here.", "With r²SCAN, VASP also relaxed the states that are stable or nearly so in a larger supercell, of 180 atoms whose images lie 13.3 Å apart, and corrected them likewise. That changed their energies by +0.10 eV at +2, +0.01 eV at +1 and −0.03 eV at 0. The results include those changes, while the structures, the relaxation that follows a capture and any other state's energy are the first cell's. Counting from the valence-band top, the first cell alone gave (+2/+1) at 4.95 eV; (+1/0) at 6.11 eV.", "At a charge of +2, it has 6 O at 2.22 to 2.60 Å, and one O atom has moved 0.7 Å away from it. At a charge of +1, with one unpaired electron and 55% of the atoms' spin on one Ca, it has 5 O at 2.30 to 2.49 Å. At a charge of 0, it has 5 O at 2.33 to 2.65 Å, 1 Ca at 2.83 Å and 1 Si at 2.84 Å.", "From its element at 0 K, whatever else that would form, it costs 2.41 eV less.", "At a charge of +1 the defect can capture a hole from the valence-band top, which frees 4.86 eV. The atoms then move, by 6.5 amu^½ Å in mass-weighted distance, and give 1.15 eV to phonons, so the emission peaks at 3.71 eV. Of that relaxation, 0.47 eV is the correction for the cell's size, mostly for the ions' polarisation beyond it. The motion and its forces are only those within the cell. By the forces that set off that motion, the phonons' mean energy is 55 meV, and so the Huang–Rhys factor is 21. That makes the band 0.59 eV wide at half its height in the cold, and 0.67 eV at 300 K. The two states' parabolas cross 3.0 eV up, which is the classical barrier to capture without light. Any error in HSE06's gap passes into these energies. Stiff modes rule the phonons' mean energy, and far softer ones the atoms' motion, so that Huang–Rhys factor can't be trusted. The hole is taken from its band's edge, though by this method it first traps itself in this crystal, by 0.97 eV, which would lower the zero-phonon line by as much. In our tests in GaN, this method's emission peaks were 0.15 to 0.9 eV too low.", "No run was made at a negative charge, since the search stops where PBEsol shows no level of the defect's own for more electrons, so such a state isn't ruled out.", "O₂ is taken as no richer than at 1000 K and 1 bar, and all else is at 0 K. With the Fermi level less than 2.37 eV above the valence-band top its energy is below zero, so it would form until it had pushed the Fermi level back.", "The remaining notes are on the crystal's structure and ground state.", "The crystal lies 14 meV per atom above another structure of this formula, a measured one (COD 9005777) in space group P-1 too but with its atoms arranged differently."]}, "run_times": {"this_property": ["Our DFT code, r²SCAN single point (30 atoms, 32 k-points): 10 s on 16 vCPUs (AMD EPYC).", "Our DFT code, r²SCAN single point, 4 runs (1 k-point): from 32 s (90 atoms) to 1.9 min (91 atoms, spin-polarised, charged cell) on 4 vCPUs (Intel Xeon), summing to 4.7 min.", "Our DFT code, HSE06 single point with band energies (30 atoms, 18 k-points, bands at 6 k-points): 2.8 min on 16 vCPUs (AMD EPYC).", "Our DFT code, r²SCAN single point with band energies (30 atoms, 60 k-points, bands at 4 k-points): 13 s on 16 vCPUs (AMD EPYC).", "Our DFT code, r²SCAN DFPT Γ-point phonons, permittivity and Born charges with their ground state (30 atoms, 32 k-points, further k-points of its own for the field's response): 1.9 min on 16 vCPUs (AMD EPYC).", "pydefect, finite-size charge corrections, 41 runs: 2 to 4 s each on 4 vCPUs, summing to 1.8 min.", "Its runs, timed or not, include those on the perfect crystal, and any on an element, but not those behind its hull of competing phases."]}}